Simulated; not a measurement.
{"formula": "BaNp(PO4)2", "space_group": "C2/c", "property": "dielectric response", "method": {"name": "r²SCAN finite displacements for the vibrations and the Born charges, by forces and Berry phases, and HSE06 perturbation theory for the electronic permittivity, at 0 K, in its magnetic order", "program": "dft", "known_error": "In our tests of this method on magnetic insulators in which HSE06 gave a value, most of them with a U, the electronic permittivity was typically 5% from the measured one (12 crystals, whose mean errors reached 10%), and the static one typically 7% (15, many measured at room temperature, whose mean errors reached 21%)."}, "notes": ["Perturbation theory here doesn't take r²SCAN with spin, so the electronic permittivity is HSE06's, on the same structure.", "The indices and the reflectance, at normal incidence, hold well below the gap and above the vibrations, and the polarisability is by Clausius and Mossotti's relation. A single permittivity is a mean over directions, and the single index and the reflectance follow from the mean electronic permittivity. The principal indices are listed lowest first, and the birefringence is their spread.", "Tensors have x along a and y in the plane of a and b, and a Born tensor is that of the atom at its site's listed position, with a row for each direction of the field. An element's sites are numbered in the structure's order.", "The listed frequencies are harmonic, at Γ and transverse, with each degenerate set given once. Stability away from Γ wasn't calculated.", "The values leave out spin–orbit coupling.", "The remaining notes are on the crystal's structure and ground state.", "A partly filled 5f shell has several states in r²SCAN, and a calculation can end in one that is up to 0.1 eV per atom above the lowest, with another gap and another ranking of the magnetic orders.", "The ground state's moments on neptunium are the spins alone, without the orbital moments that spin–orbit coupling brings. The real moments on neptunium, and their order, may be quite different, or they may vanish.", "r²SCAN puts the filled 5f levels of neptunium too high and the empty ones too low, so the real gap may be much wider than r²SCAN's, as it was by 1.5 to 2 eV in our tests of three dioxides.", "With spin–orbit coupling a gap in r²SCAN is usually too narrow, so it needn't be nearer the real one than the gap without.", "r²SCAN can choose the wrong magnetic order, or give one to a crystal that really has none."], "caution": "The crystal's structure or ground state is in some doubt; see the notes after the results.", "structure": {"cell": {"a": 12.659, "b": 5.401, "c": 9.46, "beta": 102.44}, "sites": [["Ba", "4c", 0.25, 0.25, 0], ["Np", "4e", 0, 0.1855, 0.25], ["P", "8f", 0.0874, 0.2615, 0.6107], ["O", "8f", 0.0316, 0.1858, 0.9099], ["O", "8f", 0.1089, 0.4843, 0.1849], ["O", "8f", 0.1218, 0.2809, 0.4639], ["O", "8f", 0.1508, 0.0521, 0.7034]], "relaxed_in": "r²SCAN", "starting_structure": "a calculated one from the Materials Project"}, "values": {"static_permittivity": 13.4, "electronic_permittivity": 3.23, "ionic_permittivity": 10.2, "refractive_index": 1.8, "principal_refractive_indices": [1.719, 1.83, 1.843], "birefringence": 0.124, "reflectance_below_the_gap": 0.081, "electronic_polarisability_Å3_per_formula_unit": 16.1, "static_permittivity_tensor": [[9.19, 0, -1.27], [0, 14.4, 0], [-1.27, 0, 16.7]], "electronic_permittivity_tensor": [[2.98, 0, -0.09], [0, 3.4, 0], [-0.09, 0, 3.33]], "born_charges_e": [{"site": "Ba", "mean": 2.89, "tensor": [[3.59, 0.07, 0.19], [0.07, 2.5, 0.04], [0.28, 0.02, 2.59]]}, {"site": "Np", "mean": 5.15, "tensor": [[3.94, 0, -0.27], [0, 5.87, 0], [-0.21, 0, 5.64]]}, {"site": "P", "mean": 3.64, "tensor": [[2.49, 0.06, -0.41], [0.43, 4.38, 0.27], [-0.66, -0.06, 4.04]]}, {"site": "O1", "mean": -1.77, "tensor": [[-1.82, 0.24, -0.01], [0.4, -1.86, -0.34], [0.05, -0.37, -1.64]]}, {"site": "O2", "mean": -2.07, "tensor": [[-1.39, -0.39, 0.26], [-0.57, -3.18, 0.79], [0.44, 0.79, -1.63]]}, {"site": "O3", "mean": -1.98, "tensor": [[-1.34, -0.16, 0.19], [-0.25, -1.45, -0.25], [0.04, -0.17, -3.15]]}, {"site": "O4", "mean": -1.84, "tensor": [[-1.7, -0.08, 0.01], [-0.19, -2.08, 0.4], [0.1, 0.46, -1.74]]}], "infrared_active_frequencies_cm-1": [53, 63, 73, 80, 93, 120, 126, 145, 164, 184, 187, 197, 205, 213, 241, 248, 268, 280, 400, 420, 452, 486, 524, 527, 538, 554, 598, 613, 942, 945, 975, 1002, 1007, 1046, 1058, 1093], "permittivity_that_each_adds": [0.79, 0.9, 0.66, 0.26, 0.02, 1.06, 1.15, 0.16, 0.68, 0.63, 1.06, 0.18, 0.17, 0.03, 0.48, 0.65, 0.01, 0.06, 0.1, 0.09, 0.01, 0.0, 0.12, 0.03, 0.09, 0.01, 0.1, 0.04, 0.0, 0.01, 0.24, 0.21, 0.04, 0.06, 0.07, 0.0], "other_optical_frequencies_cm-1": [80, 82, 97, 163, 184, 189, 201, 210, 217, 219, 226, 231, 250, 263, 268, 408, 410, 434, 436, 550, 556, 562, 562, 607, 640, 943, 953, 979, 1001, 1009, 1016, 1052, 1057], "highest_polar_longitudinal_frequency_cm-1": 1147}, "ground_state": {"method": "r²SCAN", "program": "dft", "energy_above_hull_meV_per_atom": 0, "magnetic_order": "antiferromagnetic", "kind_of_order_is_decided_in_this_method": false}, "notes_on_the_results": {"notes": ["Of the 10.2 that the ions add to the mean permittivity, 1.15 comes from the vibration at 126 cm⁻¹ (kinetic energy 70% O, 18% Np and 11% P), 1.06 from that at 187 cm⁻¹ (63% O, 23% Np and 14% P) and 1.06 from that at 120 cm⁻¹ (74% Ba and 16% Np). The lowest vibration that adds 0.1 or more is at 53 cm⁻¹ (91% Ba), and adds 0.79. The polar vibrations' mean frequency, weighted by what each adds and taken over inverse squares, is 105 cm⁻¹.", "The lowest optical vibration's kinetic energy is 91% Ba, and the highest one's 58% O and 42% P.", "The structure's symmetry forbids piezoelectricity.", "For comparison, the crystal was relaxed again and calculated wholly in PBEsol, with a U of 4 eV on Np. Its volume there is 1.0% smaller. Its gap on the k-mesh is then 2.99 eV. That gives a mean electronic permittivity of 3.59 and a static one of 15.0, with the lowest vibration at 49 cm⁻¹. That relaxation, and any run in PBEsol with phonons or Berry phases, count in this record's times, but not in its values.", "The remaining notes are on the crystal's structure and ground state.", "The magnetic order is undecided, since the lowest states are too close to rank with confidence.", "The gap depends on the order: in r²SCAN and on the same k-points, another state, with a net moment of 3.0 μB per formula unit, has a gap that is 0.12 eV narrower."]}, "run_times": {"this_property": ["r²SCAN finite-difference Γ-point phonons with their ground state (24 atoms, 50 k-points, spin-polarised): 81 min on 16 vCPUs (Intel Xeon).", "r²SCAN single point with Berry-phase polarisation, 37 runs (24 atoms, 108 k-points, spin-polarised): 2.2 to 6.0 min each on 16 vCPUs (AMD EPYC), summing to 2.3 h.", "HSE06 single point (24 atoms, 16 k-points, spin-polarised): 4.9 min on 16 vCPUs (AMD EPYC).", "HSE06 DFPT permittivity and Born charges with their ground state (24 atoms, 16 k-points, spin-polarised): 29 min on 32 vCPUs (AMD EPYC).", "PBEsol+U single point, 4 runs (24 atoms, spin-polarised): from 22 s (24 k-points, light settings) to 68 s (30 k-points) on 4 vCPUs (AMD EPYC), summing to 2.6 min.", "PBEsol+U single point (24 atoms, 120 k-points, spin-polarised): 54 s on 16 vCPUs (AMD EPYC).", "PBEsol+U search for the lowest filling of the orbitals, 2 runs (24 atoms, 9 k-points, spin-polarised, light settings): 19 to 58 s each on 4 vCPUs (AMD EPYC).", "PBEsol+U relaxation (24 atoms, 30 k-points, spin-polarised, 7 steps): 1.7 min on 16 vCPUs (AMD EPYC).", "PBEsol+U single point with band energies, 2 runs (24 atoms, 120 k-points, spin-polarised): 50 s (bands at 34 k-points) and 56 s (bands at 78 k-points) on 16 vCPUs (AMD EPYC).", "PBEsol+U DFPT Γ-point phonons, permittivity and Born charges with their ground state (24 atoms, 50 k-points, spin-polarised): 37 min on 16 vCPUs (AMD EPYC).", "Together these used 87 vCPU-hours."]}}